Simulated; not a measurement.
{"formula": "Pd13Ga5", "space_group": "C2/m", "property": "Bader charges", "method": {"name": "r²SCAN, with Bader's analysis of the density", "program": "our DFT code", "known_error": "In our tests on over 100 crystals, our DFT code's and VASP's mean charges of an element differed by 0.01 e in the median, and by about 0.3 e at most, in perchlorates, where our DFT code's match a calculation with all the electrons."}, "notes": ["Sites are numbered by element in the order of the structure's list, and are given only where an element's atoms differ by 0.05 e or more.", "A Bader charge is not an oxidation state: in a salt it's usually smaller, and in an alloy it also counts how the atoms share the space.", "Our own script averages the atoms' charges, and gives any maximum of the density on a bond between two like atoms of a non-metal or metalloid to those atoms.", "Electrons between the atoms, as in an electride, count as an atom's unless the density has a maximum there."], "values": {"mean_charges_e": {"Pd": -0.26, "Ga": 0.68}, "charges_of_unlike_sites_e": {"Pd1": -0.31, "Pd2": -0.3, "Pd3": -0.29, "Pd4": -0.17, "Pd5": -0.28, "Pd6": -0.27, "Pd7": -0.25}, "mean_basin_volumes_Å3": {"Pd": 15.9, "Ga": 11.5}}, "structure": {"cell": {"a": 24.304, "b": 4.052, "c": 5.488, "beta": 102.51}, "sites": [["Pd", "2a", 0, 0, 0], ["Pd", "4i", 0.1127, 0, 0.624], ["Pd", "4i", 0.2119, 0, 0.0915], ["Pd", "4i", 0.2247, 0, 0.6097], ["Pd", "4i", 0.3401, 0, 0.6696], ["Pd", "4i", 0.4288, 0, 0.1243], ["Pd", "4i", 0.4554, 0, 0.6509], ["Ga", "2c", 0, 0, 0.5], ["Ga", "4i", 0.1057, 0, 0.147], ["Ga", "4i", 0.3228, 0, 0.1891]], "relaxed_in": "r²SCAN", "starting_structure": "a calculated one from the Materials Project"}, "ground_state": {"method": "r²SCAN", "program": "our DFT code", "energy_above_hull_meV_per_atom": 0, "magnetic_order": "none"}, "run_times": {"this_property": ["Our DFT code, r²SCAN single point with Bader charges (18 atoms, 405 k-points): 29 s on 16 vCPUs (AMD EPYC)."]}}